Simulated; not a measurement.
{"formula": "Ga3AlO6", "space_group": "R-3", "property": "point defect", "of": {"defect": "Si on Ga's site", "site": ["Ga", "6c", 0, 0, 0.0737]}, "method": {"name": "r²SCAN supercell at one k-point, searched from several starting structures in PBEsol, corrected for its size, and set against HSE06's band edges, with the energies of the states that are stable or nearly so from a larger supercell of 220 atoms", "program": "VASP 6.6.1, with our DFT code for the band edges and the permittivity, and pydefect 0.10.1 for the correction", "known_error": "Twenty donors' levels were 0.15 eV from measured ones on average, but the seven deeper than 0.1 eV were 0.4 off and the worst 1.4; formation energies were 0.5 eV off for Schottky and Frenkel pairs, nearly all in halides, and a like calculation of neutral oxygen vacancies was 0.8 eV off; those tests had no larger supercell."}, "notes": ["Only the nearest neighbours are listed, so longer bonds may be left out. An element's sites are numbered in the order in which the structure lists them. HSE06 often makes so wide a gap too narrow, by a few tenths of an eV or, in the widest, by over 2 eV, so levels may lie further from one edge or both than is given, and one just inside the true gap may be missed. The edges' error also passes into the formation energies of charged states, and of those with a shallow or localised carrier.", "The remaining notes are on the crystal's structure and ground state.", "The gap in r²SCAN is typically 20 to 30% too narrow, by our tests."], "caution": "Some of these results are doubtful; see the notes after them.", "structure": {"cell": {"a": 4.929, "c": 26.675}, "sites": [["Ga", "6c", 0, 0, 0.0737], ["Ga", "6c", 0, 0, 0.1784], ["Ga", "6c", 0, 0, 0.3213], ["Al", "6c", 0, 0, 0.4258], ["O", "18f", 0.001, 0.2994, 0.3759], ["O", "18f", 0.0109, 0.6955, 0.1246]], "relaxed_in": "r²SCAN", "starting_structure": "an ordered model of a disordered alloy, made by putting other elements into a structure from the Materials Project or the Crystallography Open Database and relaxing it with the learned potential PET-OMat"}, "values": {"host_band_gap_eV": 5.28, "stable_charges": [1, 0], "transition_levels": [{"charges": "+1/0", "above_valence_band_eV": 5.25, "below_conduction_band_eV": 0.02, "kind": "shallow donor"}], "formation_energy_with_fermi_level_at_valence_band_top_eV": {"+1": -2.86, "0": 2.4}, "formation_energy_with_fermi_level_in_mid_gap_eV": -0.22, "growth_for_these_energies": {"favours_the_defect": "most", "chemical_potentials_from_elements_at_0_K_eV": {"Si": -2.4, "Ga": -0.18}, "in_equilibrium_with": ["the phases into which the crystal would decompose, in its place", "solid Al₂O₃ from the Materials Project", "solid Ga₂O₃ from the Materials Project", "solid GaO from our own calculations", "solid Al₂SiO₅ from the Materials Project"]}}, "ground_state": {"method": "r²SCAN", "program": "our DFT code", "energy_above_hull_meV_per_atom": 21, "magnetic_order": "none"}, "notes_on_the_results": {"notes": ["Charges from +1 to −1 were calculated, in a supercell of 80 atoms whose images lie 9.9 Å apart. There, at one mean-value k-point, away from Γ, VASP relaxed 39 defect structures with PBEsol, and then, with r²SCAN, the best at each charge that the defect held. A relaxation stops, often at its first step in the second functional, once it is predicted to gain under 4 meV more in the first or 8 meV in the second, and that gain is counted. One that runs out of steps may have up to 50 meV left. The size correction (after Kumagai and Oba) uses a static permittivity of 11.5 to 16.3 by axis. Each of three sites of Ga had its own search through the charges. The numbers here are for the site Ga1, on which the defect costs least in r²SCAN, to within 0.05 eV, at a charge of +1.", "Aligned by the mean electrostatic potential, HSE06's valence-band top lies 0.82 eV below r²SCAN's, and its conduction-band bottom 0.25 eV above r²SCAN's, whose gap is 4.21 eV with the supercell's settings. Unless it is said below, a deep level stays put while those edges move, so its depth changes by that edge's shift.", "With r²SCAN, VASP also relaxed the states that are stable or nearly so in a larger supercell, of 220 atoms whose images lie 13.0 Å apart, and corrected them likewise. That changed their energies by −0.03 eV at +1. The results include those changes, while the structures and any other state's energy are the first cell's. Counting from the valence-band top, the first cell alone gave (+1/0) shallow, about 0.024 eV from the conduction-band bottom by a hydrogen-like model.", "The level (+1/0) is shallow: no deeper state of its electron was found by a search that began in PBEsol, and a hydrogen-like model with a calculated band mass of 0.3 free-electron masses binds it by roughly 0.024 eV.", "At a charge of +1, it has 6 O at 1.78 to 1.87 Å, where Ga had 6 O at 1.92 to 2.04 Å.", "These energies put the crystal 21 meV per atom above its competing phases of other formulas, which is within the functional's error, so it is taken as level with them, which narrows the chemical potentials' range or fixes them.", "At a charge of −1 the extra electrons spread widely from each of the search's usual starting structures that settled in PBEsol, whose conduction band lies too low. So four distorted starting structures were relaxed again at a k-point where that band lies 0.80 eV higher. The lowest structure that kept those electrons localised was relaxed in r²SCAN at the usual k-point, and kept them there too.", "The levels on the other sites are only for information, and are from r²SCAN's energies in the first supercell, counted from HSE06's valence-band top. On Ga3 it costs 0.22 eV more in mid-gap, and has (+1/0) shallow, about 0.024 eV from the conduction-band bottom by a hydrogen-like model. On Ga2 it costs 0.34 eV more in mid-gap, and has (+1/0) shallow, about 0.024 eV from the conduction-band bottom by a hydrogen-like model.", "With the Fermi level at the valence-band top, the formation energy is 8.96 eV at a charge of −1. By these runs that charge is never stable, and in a larger cell the defect may not keep it.", "O₂ is taken as no richer than at 1000 K and 1 bar, and all else is at 0 K. With the Fermi level less than 2.86 eV above the valence-band top its energy is below zero, so it would form until it had pushed the Fermi level back."]}, "run_times": {"this_property": ["Our DFT code, r²SCAN single point (20 atoms, 50 k-points): 4 s on 4 vCPUs (AMD EPYC).", "Our DFT code, HSE06 single point with band energies (20 atoms, 32 k-points, bands at 2 k-points): 32 s on 16 vCPUs (AMD EPYC).", "Our DFT code, r²SCAN single point with band energies (20 atoms, 108 k-points, bands at 4 k-points): 10 s on 4 vCPUs (AMD EPYC).", "Our DFT code, r²SCAN DFPT Γ-point phonons, permittivity and Born charges with their ground state (20 atoms, 50 k-points, further k-points of its own for the field's response): 22 s on 16 vCPUs (AMD EPYC).", "pydefect, finite-size charge corrections, 48 runs: 2 to 4 s each on 4 vCPUs, summing to 1.8 min.", "Its runs, timed or not, include those on the perfect crystal, and any on an element, but not those behind its hull of competing phases."]}}